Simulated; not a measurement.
{"title": "Diffusion of Bi through CuAl₂, by Al vacancies", "series": ["Bi in intermetallic compounds, on a host atom's site", "Guests in CuAl₂, on the Al site"], "method": "Plane-wave PAW DFT in our DFT code, in a neutral periodic cell of the ideal crystal, of fixed size, at 0 K, with no zero-point energy or spin–orbit coupling. The learned potential PET-MAD-S 1.6 proposed starting structures, and gives none of the values. r²SCAN relaxed them with quicker settings: a 2×2×2 k-mesh, a smearing of 0.2 eV, coarser grids, larger cores for a host's late metals, and plane waves that fade out around 390 eV. r²SCAN's energies are single points at those structures, on a 6×6×5 mesh (interpolated from a coarser one) with that cutoff at 450 eV and a search for lower electronic and magnetic states, and are extrapolated from a smearing of 0.1 eV to none. PBEsol, RPBE and optB86b-vdW gave single points on the coarse mesh, with spin only where r²SCAN has moments and with those structures stretched to each one's own lattice, and take r²SCAN's correction for the mesh.", "search": "The potential found 18 forms and tried 82 paths between them. r²SCAN then made 17 relaxations, screened the saddles that could matter by single points, and made 12 climbing-image elastic bands, from bent starts. No saddle's vibrations were calculated. The search allows one vacancy, within 5.6 Å of the guest, and at most one host atom on a wrong site, so it leaves out clusters of vacancies. This is diffusion through the perfect lattice, while in a real film grain boundaries are often much faster.", "definitions": "The migration barrier is the highest saddle of the lowest path found on which the guest can travel without end, over the defect's lowest form. The pair has to travel as a whole, so the vacancy must also get round the guest, or leave it and come back. A binding energy is positive where the two attract. The activation energies are the highest saddle over the lone guest on its site, with and without the cost of making the vacancy, and hold at low temperature while few guests are paired. But where a vacancy costs less than the binding energy, most guests on these sites are paired in equilibrium, so the one with equilibrium vacancies counts from the pair, and equals the migration barrier. Clusters aren't allowed for. A guest that prefers another sort of site has to pay that difference too. A removed host atom goes to a reservoir at either of two limits. Each is where the host meets that pure element (face-centred cubic Cu; face-centred cubic Al) or, if that comes first, where the other element's vacancies cost nothing. Each method has its own limits, which are named as in r²SCAN. These are outer bounds, which ignore antisites, the host's other compounds and any that the guest would form. A relaxation volume is by how much the defect would swell the crystal at a fixed shape (which the bulk modulus also assumes), and directions are on the conventional cell's three axes.", "known_errors": "Against measurements, the main method's activation energies with equilibrium vacancies, taken at a pure element's chemical potential or midway between the two and not at these records' narrower limits, were 51% off on average (2.25 eV, and at worst 101% too high, for Mo in MoSi₂) for 10 cases in TiC, ZrC, NbC, NiAl, MoSi₂, TiSi₂, CoSi₂ and TiN, and 9 were too high. That misses our mark for the values. The other functionals erred alike. The cell's size and the search's limits explain a part. The rest, which wasn't tested, is probably that real samples are off stoichiometry, and diffuse by clusters of defects or along boundaries. So diffusion in a real film may be many decades faster. The barrier wasn't checked apart from the other terms. In tests, a final mesh 1.6 times as dense moved 9 barriers by 0.01 eV on average (0.4% of their size, and 0.03 eV at most), and 21 vacancies' formation energies by 0.03 eV on average (1.4% of their size, and 0.13 eV at most). Cells of twice the size moved 14 barriers by 0.09 eV on average (3.0% of their size, and 0.39 eV at most), and 12 vacancies' formation energies by 0.07 eV on average (2.3% of their size, and 0.29 eV at most). VASP in our DFT code's place moved 7 barriers by 0.01 eV on average (0.3% of their size, and 0.02 eV at most), and 4 vacancies' formation energies by 0.01 eV on average (0.3% of their size, and 0.02 eV at most). The search can miss a lower path or form. Of 53 routes that a test searched again, twice as hard and with other potentials, 4 ended with a saddle or a resting form over 0.1 eV lower, and 2 with one that much higher, by up to 23% of the barrier. Binding energies are less sure in proportion. The denser mesh moved 7 of them by 0.03 eV on average (9% of their size, and 0.06 eV at most), and the larger cells moved 10 by 0.04 eV (10%, and 0.14 eV at most).", "doubts": ["Some of these results are doubtful; see the notes after them."], "host": {"name": "CuAl₂", "structure": "the θ phase", "space_group": "I4/mcm (140)", "r²SCAN lattice constants, Å": [6.001, 6.001, 4.801], "r²SCAN bulk modulus, GPa": 114, "supercell": "96 sites, at least 12 Å from their images", "formation energy, eV per atom": {"r²SCAN": -0.16, "PBEsol": -0.17, "RPBE": -0.15, "optB86b-vdW": -0.16}, "r²SCAN mean Bader charges, e": {"Cu": -2.1, "Al": 1.06}, "r²SCAN chemical potentials, in eV from the pure elements'": {"Cu-rich": {"Cu": 0.0, "Al": -0.24}, "Al-rich": {"Cu": -0.48, "Al": 0.0}}}, "values": {"migration barrier, eV": {"r²SCAN": 1.1, "PBEsol": 1.12, "RPBE": 1.07, "optB86b-vdW": 1.06}, "vacancy's formation energy, eV": {"against pure Al": {"r²SCAN": 1.33, "PBEsol": 1.5, "RPBE": 1.3, "optB86b-vdW": 1.4}, "Cu-rich": {"r²SCAN": 1.09, "PBEsol": 1.24, "RPBE": 1.07, "optB86b-vdW": 1.16}, "Al-rich": {"r²SCAN": 1.33, "PBEsol": 1.5, "RPBE": 1.3, "optB86b-vdW": 1.4}}, "activation energy with equilibrium vacancies, eV": {"Cu-rich": {"r²SCAN": 1.51, "PBEsol": 1.68, "RPBE": 1.46, "optB86b-vdW": 1.54}, "Al-rich": {"r²SCAN": 1.75, "PBEsol": 1.95, "RPBE": 1.69, "optB86b-vdW": 1.78}}, "binding energy of the lowest pair, eV": {"r²SCAN": 0.68, "PBEsol": 0.67, "RPBE": 0.68, "optB86b-vdW": 0.67}, "activation energy at a fixed concentration of vacancies, eV": {"r²SCAN": 0.42, "PBEsol": 0.45, "RPBE": 0.39, "optB86b-vdW": 0.38}, "r²SCAN binding energy of a pair 5.57 Å apart, partly with the quicker settings, eV": -0.02, "the path's highest hop that moves the guest": {"in which": "the guest moves 2.41 Å", "its top over the lowest pair, eV": {"r²SCAN": 0.81, "PBEsol": 0.91, "RPBE": 0.81, "optB86b-vdW": 0.79}}, "directions": "That barrier is for travel along [0 0 1] or any equivalent. A vacancy that goes further than 5.6 Å from the guest wasn't tried, and might open more directions at that barrier.", "migration barrier within the (1 1 0) plane or any equivalent (an upper bound), eV": {"r²SCAN": 1.23, "PBEsol": 1.12, "RPBE": 1.14, "optB86b-vdW": 1.09}, "migration barrier in all three dimensions (an upper bound), eV": {"r²SCAN": 1.31, "PBEsol": 1.35, "RPBE": 1.22, "optB86b-vdW": 1.22}, "agreement": "r²SCAN, PBEsol, RPBE and optB86b-vdW put the migration barrier from 1.06 to 1.12 eV, a spread of 5% of r²SCAN's value."}, "rates": {"about": "Each is log₁₀ of a rate in s⁻¹, as ν exp(−E/kT) with that functional's energy. ν is 3.9 THz, the frequency in a sine-shaped well of the limiting hop's r²SCAN height, length and mass. That leaves out the entropy and the number of equivalent hops, which can add two or more decades, and an error of 0.1 eV is 0.75 decades at 400 °C.", "one pair's passages over the highest saddle": {"100 °C": {"r²SCAN": -2.2, "PBEsol": -2.5, "RPBE": -1.9, "optB86b-vdW": -1.7}, "400 °C": {"r²SCAN": 4.4, "PBEsol": 4.2, "RPBE": 4.6, "optB86b-vdW": 4.7}, "800 °C": {"r²SCAN": 7.4, "PBEsol": 7.3, "RPBE": 7.6, "optB86b-vdW": 7.6}}}, "the lowest form, in r²SCAN": {"form": "The guest lies off the sites, 0.87 Å from the nearest. Empty sites: Al (0.9 Å from the guest), Al (1.8 Å from the guest).", "guest's nearest atoms' distances, Å": {"Cu": [2.94, 2.94, 2.95, 2.95, 3.56, 3.56, 3.57, 3.57], "Al": [2.96, 2.96, 2.96, 2.96, 3.09, 3.09, 3.41, 3.41]}, "guest's moment, μB": 0.0, "relaxation volume, Å³": 5.9, "atoms around the guest (x y z from it, Å)": "Cu 2.66 0.36 1.20; Cu -0.36 -2.66 1.20; Cu 2.66 0.36 -1.21; Cu -0.36 -2.66 -1.21; Al 0.64 1.35 2.55; Al -1.35 -0.64 2.55; Al 0.64 1.35 -2.56; Al -1.35 -0.64 -2.56; Al -2.51 -1.81 -0.01; Al 1.81 2.51 -0.01; Al 1.71 -1.72 2.39; Al 1.71 -1.71 -2.41"}, "the highest saddle, in r²SCAN": {"on a hop in which": "an atom of Al moves 3.02 Å", "that atom's nearest atoms' distances, Å": {"Cu": [2.32, 2.39], "Al": [2.59, 2.61], "Bi": [2.94]}, "guest's nearest atoms' distances, Å": {"Cu": [2.71, 2.71, 2.73, 2.77], "Al": [2.82, 2.94, 3.08, 3.1, 3.14, 3.15, 3.17, 3.29, 3.48, 3.5]}, "guest's moment, μB": 0.0, "relaxation volume, Å³": 15.5, "atoms around the guest (x y z from it, Å)": "Cu 2.28 0.72 1.28; Cu 2.38 0.64 -1.14; Cu -0.85 -2.33 -1.15; Cu -0.84 -2.31 1.28; Al -2.01 1.97 0.05; Al 0.89 2.51 -1.24; Al 1.30 -1.39 -2.42; Al 0.13 1.72 2.58; Al 1.28 -1.38 2.52; Al -1.84 -0.24 2.55; Al -1.99 -0.42 -2.43; Al -2.98 -1.40 0.11; Al 3.18 -1.39 0.09; Al 1.24 -3.27 0.07"}, "path": {"about": "Energies here are r²SCAN's with the quicker settings, over form A, which is the lowest with the final ones. These hops can be repeated without end, and each round advances the guest by 2.4 Å along [0 0 1] on average.", "forms": {"A": {"energy, eV": 0.0, "form": "The guest lies off the sites, 0.87 Å from the nearest. Empty sites: Al (0.9 Å from the guest), Al (1.8 Å from the guest)."}, "B": {"energy, eV": 0.31, "form": "The guest is on a site of Al, 0.39 Å from its centre. Empty site: Al (2.7 Å from the guest)."}, "C": {"energy, eV": 0.44, "form": "The guest is on a site of Al, 0.34 Å from its centre. Empty site: Al (2.9 Å from the guest)."}}, "hops": [{"from": "B", "to": "C", "in which": "an atom of Al moves 3.02 Å", "top, eV": 1.11}, {"from": "C", "to": "B", "in which": "an atom of Al moves 3.02 Å", "top, eV": 1.11}, {"from": "B", "to": "B", "in which": "the guest moves 2.41 Å", "top, eV": 0.75}]}, "notes_on_the_results": {"doubts": ["A host atom's hop limits the path, and atoms can take wrong sites well under its top. Cycles with two host atoms on wrong sites weren't tried, so the barrier is an upper bound."]}, "run_times": ["r²SCAN relaxation of the perfect supercell, in our DFT code (96 atoms): 31 s on 16 vCPUs (AMD EPYC).", "r²SCAN single points at the full cutoff, on the fine mesh with a search for lower electronic states, and on the coarse mesh, in our DFT code, 2 runs (95 to 96 atoms): 381 to 420 s each on 16 vCPUs (AMD EPYC).", "single points in PBEsol, RPBE, optB86b-vdW, in our DFT code, 2 runs (95 to 96 atoms): 53 to 61 s each on 8 vCPUs (AMD EPYC).", "relaxations of a reference crystal or molecule in each functional, in our DFT code, 8 runs (1 to 6 atoms): 5 to 119 s each on 8 vCPUs (AMD EPYC).", "a search for forms and paths with the learned potential PET-MAD-S 1.6, which only proposes structures (95 atoms): 723 s on 8 vCPUs (AMD EPYC).", "a stretch of the search for the lowest path, which is many r²SCAN relaxations and elastic bands, in our DFT code (95 atoms): 139 s on one H100.", "r²SCAN single points at the full cutoff, on the fine mesh with a search for lower electronic states, and on the coarse mesh, in our DFT code, 8 runs (95 to 96 atoms): 23 to 33 s each on one H100.", "single points in PBEsol, RPBE, optB86b-vdW, in our DFT code, 2 runs (95 to 96 atoms): 16 to 33 s each on one H100.", "a search for single sites' forms with the learned potential PET-MAD-S 1.6, which only proposes structures, 2 runs (95 to 96 atoms): 70 to 171 s each on 4 vCPUs (AMD EPYC, Intel Xeon).", "r²SCAN relaxations of one site, in our DFT code, 2 runs (95 to 96 atoms): 43 to 47 s each on 8 vCPUs (AMD EPYC, AMD EPYC 9755)."]}